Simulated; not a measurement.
{"formula": "C13H11BrO2S", "space_group": "P-1", "property": "orbital make-up of the electronic states", "method": {"name": "r²SCAN+rVV10, with Löwdin's projections of the states", "program": "our DFT code", "known_error": "In our tests on 61 crystals, our DFT code and VASP agreed within 0.05 eV on a centre and 1 point on a share nine times in ten, but another choice of orbitals often changes a share by 10 to 60% of itself, and typically moves a centre by 0.1 eV, or by 0.3 for an early metal's d and 0.7 for a metal's p."}, "notes": ["Our DFT code projects the states on free atoms' orbitals, made orthogonal by Löwdin's method, and our own script averages over energy, so counts and shares are approximate.", "A shell's centre is the mean energy of the middle 80% of its filled states, over all its element's atoms, and its marks are the means around their 10% and 90% points. Its count includes its share of the bonds, so a formally empty shell has one too.", "What a shell has below the lowest energy that is counted, as in the 2s bands of N, O and F, is left out, so its count can be short.", "Energies are from the valence-band top, and states are counted down to −12 eV. A shell may have gaps between its marks, so its centre is a mean and needn't be a level. Weight in a distant band can pull a mark far out, and the centre too.", "The shares of the highest filled and the lowest empty state are means over any states that are degenerate with them. Those within 0.3 eV can differ, since a flatter band nearby can outweigh that state.", "The rest of the states lies in shells that aren't named, such as most elements' outer s, or in no orbital, as between the atoms.", "These states are calculated without spin–orbit coupling, which would split Br 4p.", "The remaining notes are on the crystal's structure and ground state.", "In a crystal of molecules, the gap in r²SCAN+rVV10 was typically 35 to 45% narrower than by G₀W₀ in our tests."], "values": {"filled_shells": {"C 2p": {"electrons_per_atom": 2.8, "centre_eV": -4.87, "lower_mark_eV": -9.2, "upper_mark_eV": -1.1}, "H 1s": {"electrons_per_atom": 0.7, "centre_eV": -5.7, "lower_mark_eV": -9.5, "upper_mark_eV": -3.2}, "O 2p": {"electrons_per_atom": 4.5, "centre_eV": -3.52, "lower_mark_eV": -7.3, "upper_mark_eV": -0.5}, "S 3p": {"electrons_per_atom": 2.7, "centre_eV": -4.9, "lower_mark_eV": -8.3, "upper_mark_eV": -0.8}, "Br 4p": {"electrons_per_atom": 5.0, "centre_eV": -2.61, "lower_mark_eV": -5.7, "upper_mark_eV": -1.1}}, "shares_within_0.3_eV_of_the_valence_band_top_percent": {"C 2p": 50, "O 2p": 31, "S 3p": 9, "H 1s": 2, "Br 4p": 1, "the rest": 6}, "shares_within_0.3_eV_of_the_conduction_band_bottom_percent": {"C 2p": 79, "S 3p": 6, "O 2p": 2, "Br 4p": 2, "H 1s": 1, "the rest": 10}, "shares_of_the_highest_filled_state_percent": {"C 2p": 67, "O 2p": 26, "S 3p": 2, "H 1s": 2, "the rest": 3}, "shares_of_the_lowest_empty_state_percent": {"C 2p": 78, "S 3p": 6, "Br 4p": 2, "O 2p": 2, "H 1s": 2, "the rest": 11}}, "structure": {"cell": {"a": 6.518, "b": 9.44, "c": 10.713, "alpha": 69.14, "beta": 76.58, "gamma": 73.04}, "sites": [["C", "2i", 0.0203, 0.3782, 0.394], ["C", "2i", 0.0368, 0.1333, 0.568], ["C", "2i", 0.143, 0.242, 0.4707], ["C", "2i", 0.1876, 0.8369, 0.4144], ["C", "2i", 0.2047, 0.5917, 0.5902], ["C", "2i", 0.2366, 0.7323, 0.8254], ["C", "2i", 0.2617, 0.8824, 0.0892], ["C", "2i", 0.3092, 0.701, 0.4934], ["C", "2i", 0.3101, 0.2818, 0.9458], ["C", "2i", 0.33, 0.8033, -0.0067], ["C", "2i", 0.3748, 0.2034, 0.8503], ["C", "2i", 0.4098, 0.8765, 0.1657], ["C", "2i", 0.4551, 0.2798, 0.024], ["H", "2i", 0.1322, 0.027, 0.6285], ["H", "2i", 0.0891, 0.7525, 0.7843], ["H", "2i", 0.0953, 0.9482, 0.1011], ["H", "2i", 0.1425, 0.3441, 0.961], ["H", "2i", 0.2964, 0.4855, 0.6534], ["H", "2i", 0.2962, 0.6073, 0.8728], ["H", "2i", 0.3181, 0.2164, 0.4557], ["H", "2i", 0.2624, 0.2013, 0.7909], ["H", "2i", 0.36, 0.7786, 0.7451], ["H", "2i", 0.3996, 0.3407, 0.0985], ["H", "2i", 0.4843, 0.6807, 0.479], ["O", "2i", 0.1762, 0.8138, 0.9226], ["O", "2i", 0.4838, 0.0238, 0.6617], ["S", "2i", 0.3188, 0.9803, 0.2879], ["Br", "2i", 0.1635, 0.5294, 0.2632]], "relaxed_in": "r²SCAN+rVV10", "starting_structure": "a measured one from the Crystallography Open Database"}, "ground_state": {"method": "r²SCAN+rVV10", "program": "our DFT code", "energy_above_hull_meV_per_atom": 250, "magnetic_order": "none"}, "notes_on_the_results": {"notes": ["The remaining notes are on the crystal's structure and ground state.", "Its volume ends 6% smaller than in the measured structure from which it began. The calculation leaves out thermal and zero-point expansion."]}, "run_times": {"this_property": ["Our DFT code, r²SCAN+rVV10 single point with density of states (56 atoms, 36 k-points, 378-point k-mesh for the density of states): 70 s on 16 vCPUs (AMD EPYC)."]}}